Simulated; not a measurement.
{"material": "amorphous As₂Se₃", "defect": "electrons trapped by the film itself, singly and as a closed-shell pair", "method": "These results are calculated by density functional theory, in the hybrid HSE06 unless a key names another functional. The film is modelled by 6 periodic cells, with no surface, which were chosen from 10 for a low energy and a wide gap. First a learned NEP potential quenched them from the melt at about 0.5 K/ps under 0.3 GPa, and the learned PET-MAD-S 1.6 annealed those. r²SCAN then aged each by keeping whichever of over 100 local disturbances lowered it, and r²SCAN+rVV10 relaxed it to zero stress. Plain r²SCAN then relaxed its atoms once more. Each site is one cell, with the deepest trap that was found in it at each charge. A pair can lie elsewhere than a single carrier, or switch several bonds, so U needn't be one trap's. A plane-wave PAW code relaxed each charge at fixed volume and spin, first in r²SCAN (500 eV) from distorted starts and from the neighbouring charges' structures, and then in HSE06 (450 eV) from the best of those, at Γ. Spin–orbit coupling and zero-point motion are left out. Charged cells have Kumagai and Oba's correction, and vertical levels that of Gake et al., both in our own code, with the film's dielectric constants from perturbation theory in r²SCAN, at Γ in one to three of its cells.", "known_error": "The cell's size and the search weren't tested for this film. In oxides and nitrides each moved a site's level in HSE06 by about 0.2 eV, which is as large as many of these depths. A pair of carriers is seldom located here, and counts as trapped even where it isn't located.", "check_against_measurements": "Only one quantity was checked in a chalcogenide glass. In As₂Se₃, HSE06's U of a trapped electron or hole averaged −0.39 eV, with a standard deviation of 0.31 over 12 values, against −0.72 for native defects from photoconductivity. That has the right sign, but misses our bar of 0.3 eV, and the measured defects needn't be these.", "definitions": "A level is the Fermi level at which two relaxed charges are equal in energy, whatever barrier lies between them. A vertical level keeps the atoms of its first charge, and has no attraction between electron and hole. Each method's edges are its own highest filled and lowest empty levels of the same cell with nothing added. They can be tail states, and they and the film's own traps can lie on the miscoordinated atoms that a fast quench leaves. U is the level at which a charge gains an electron less that at which it loses one. A carrier counts as spread if under about half of it lies in a sphere of 15 atoms' volume. So small a cell can't hold a shallow, hydrogen-like state. A state with no unpaired electron is spin-restricted. Each method has its own state of each charge, which is the lowest that it found, except that one with a spread carrier has to be 0.7 eV lower to count. Charges that weren't tried can be lower, as the film itself can trap further carriers. A bond is any contact within 0.45 Å of the covalent radii's sum that no third atom bridges at over 80°. An atom's spin or share is that in its Voronoi cell.", "charges_tried": ["0", "−1", "−2"], "site": "6 of 6", "the_host_cells_atoms_by_number_of_bonds_in_r2scan": {"As": {"3": 42}, "Se": {"2": 63}}, "structure_before_relaxing_made_from_the_r2scan_host": {"lattice_angstrom": [[14.711, 0.401, 0.578], [0.389, 14.627, 0.294], [0.573, 0.297, 14.116]], "positions_angstrom": {"As1": [9.79, 13.64, 14.68], "As2": [1.2, 0.72, 10.53], "As3": [10.61, 3.76, 0.41], "As4": [7.16, 8.96, 10.83], "As5": [0.11, 2.34, 4.34], "As6": [12.77, 8.46, 6.91], "As7": [14.39, 7.51, 13.39], "As8": [12.94, 10.9, 9.95], "As9": [1.23, 4.04, 14.12], "As10": [11.68, 3.1, 3.51], "As11": [7.44, 3.91, 4.34], "As12": [7.74, 0.61, 3.04], "As13": [3.55, 10.82, 13.62], "As14": [8.89, 3.2, 11.98], "As15": [10.07, 10.37, 8.51], "As16": [4.56, 5.58, 9.83], "As17": [2.84, 14.52, 14.22], "As18": [6.57, 14.25, 13.01], "As19": [11.07, 2.5, 9.15], "As20": [3.24, 6.6, 13.28], "As21": [4.52, 11.5, 9.78], "As22": [6.27, 8.83, 8.51], "As23": [7.14, 6.29, 0.64], "As24": [15.0, 12.69, 14.52], "As25": [2.92, 10.65, 3.12], "As26": [15.19, 8.96, 6.63], "As27": [14.43, 6.81, 9.84], "As28": [12.72, 9.35, 3.5], "As29": [3.08, 3.59, 3.31], "As30": [13.35, 0.8, 7.0], "As31": [1.83, 2.23, 7.41], "As32": [15.49, 12.95, 10.11], "As33": [11.97, 10.66, 14.33], "As34": [9.41, 9.36, 4.79], "As35": [8.67, 5.69, 11.62], "As36": [10.75, 13.5, 8.73], "As37": [9.08, 12.89, 5.47], "As38": [4.21, 1.78, 10.25], "As39": [3.41, 6.85, 6.44], "As40": [4.81, 1.62, 1.46], "As41": [10.13, 4.5, 6.26], "As42": [5.55, 3.78, 5.97], "Se43": [6.29, 8.58, 0.59], "Se44": [3.89, 1.08, 7.97], "Se45": [4.21, 2.1, 4.84], "Se46": [13.54, 0.69, 4.56], "Se47": [11.33, 8.47, 1.78], "Se48": [0.81, 1.34, 12.82], "Se49": [6.33, 6.41, 8.41], "Se50": [13.84, 4.28, 3.42], "Se51": [14.14, 12.2, 8.26], "Se52": [0.94, 2.89, 9.58], "Se53": [3.49, 11.05, 6.63], "Se54": [2.89, 5.14, 8.05], "Se55": [9.76, 6.83, 13.48], "Se56": [0.81, 9.91, 0.39], "Se57": [8.29, 5.86, 5.51], "Se58": [10.4, 4.92, 2.49], "Se59": [7.17, 14.39, 5.38], "Se60": [9.23, 0.94, 8.93], "Se61": [11.31, 10.82, 4.91], "Se62": [9.68, 11.23, 14.76], "Se63": [4.05, 9.14, 9.42], "Se64": [2.98, 12.84, 12.4], "Se65": [14.12, 5.13, 13.23], "Se66": [0.65, 13.31, 1.63], "Se67": [3.11, 12.44, 4.77], "Se68": [4.57, 9.04, 3.92], "Se69": [11.53, 12.69, 10.87], "Se70": [13.43, 3.21, 6.89], "Se71": [5.54, 11.88, 7.59], "Se72": [9.53, 9.23, 10.54], "Se73": [8.98, 2.49, 5.57], "Se74": [4.74, 5.68, 4.74], "Se75": [6.19, 14.6, 10.6], "Se76": [8.97, 3.08, 14.36], "Se77": [4.84, 4.03, 1.72], "Se78": [4.4, 7.93, 1.83], "Se79": [4.16, 11.67, 1.33], "Se80": [6.4, 11.24, 11.26], "Se81": [8.9, 14.24, 12.51], "Se82": [9.68, 4.4, 8.66], "Se83": [10.17, 14.04, 3.61], "Se84": [2.43, 1.55, 2.01], "Se85": [7.76, 11.08, 4.6], "Se86": [5.86, 3.55, 9.86], "Se87": [7.17, 13.58, 1.79], "Se88": [1.16, 5.96, 1.02], "Se89": [3.11, 4.31, 12.6], "Se90": [1.37, 6.49, 5.22], "Se91": [9.18, 8.64, 7.12], "Se92": [14.14, 14.73, 11.06], "Se93": [11.25, 2.89, 11.51], "Se94": [11.75, 1.86, 1.48], "Se95": [1.38, 14.62, 7.22], "Se96": [8.6, 12.32, 8.61], "Se97": [12.94, 7.88, 11.47], "Se98": [1.75, 7.59, 11.64], "Se99": [6.59, 5.61, 12.84], "Se100": [12.9, 6.37, 8.06], "Se101": [15.49, 8.82, 8.97], "Se102": [12.38, 12.04, 1.63], "Se103": [12.39, 7.35, 4.81], "Se104": [5.57, 1.92, 13.2], "Se105": [14.7, 11.13, 11.56]}}, "gap_in_hse06_ev": 1.76, "gap_in_r2scan_ev": 1.22, "levels": [{"charges": "0/−1", "above_valence_edge_in_hse06_ev": 1.5, "below_conduction_edge_in_hse06_ev": 0.27, "above_valence_edge_in_r2scan_ev": 1.09}, {"charges": "−1/−2", "above_valence_edge_in_hse06_ev": 0.81, "below_conduction_edge_in_hse06_ev": 0.95, "above_valence_edge_in_r2scan_ev": 0.61}, {"charges": "0/−2", "above_valence_edge_in_hse06_ev": 1.16, "below_conduction_edge_in_hse06_ev": 0.61, "above_valence_edge_in_r2scan_ev": 0.85}], "vertical_levels": [{"from_charge": "−1", "to_charge": "0", "above_valence_edge_in_hse06_ev": 0.62, "below_conduction_edge_in_hse06_ev": 1.14}, {"from_charge": "−1", "to_charge": "−2", "above_valence_edge_in_hse06_ev": 1.69, "below_conduction_edge_in_hse06_ev": 0.07}], "u_by_charge_in_hse06_ev": {"−1": -0.69}, "states_in_hse06": [{"charge": "0", "unpaired_electrons": 0, "lowest_of_the_charges_tried_at_fermi_levels": "below 1.16 eV", "unpaired_electrons_tried_in_either_method": [0], "starts": {"HSE06": 1, "r²SCAN": 7}, "largest_force_ev_per_angstrom": 0.036, "relaxed_positions_of_atoms_that_moved_over_0.15_angstrom": {"Se73": [8.84, 2.44, 5.62], "Se102": [12.42, 12.06, 1.78]}}, {"charge": "−1", "unpaired_electrons": 1, "carriers": "bound", "correction_included_in_hse06_ev": 0.07, "atoms_with_most_spin": [{"atom": "As29", "spin": 0.53, "bonds": "Se at 2.38, Se at 2.38 Å"}, {"atom": "Se74", "spin": 0.1, "bonds": "As at 2.38, As at 2.43 Å"}], "unpaired_electrons_tried_in_either_method": [1], "starts": {"HSE06": 6, "r²SCAN": 18}, "largest_force_ev_per_angstrom": 0.027, "relaxed_positions_of_atoms_that_moved_over_0.15_angstrom": {"As2": [1.36, 0.67, 10.65], "As4": [7.0, 9.09, 10.73], "As12": [7.7, 0.67, 2.9], "As13": [3.45, 10.59, 13.6], "As17": [2.94, 14.6, 14.35], "As21": [4.59, 11.79, 9.74], "As22": [6.08, 8.97, 8.45], "As28": [12.7, 9.51, 3.62], "As29": [2.98, 3.88, 3.36], "As32": [15.61, 12.86, 10.25], "As37": [9.02, 13.02, 5.4], "Se45": [4.01, 2.31, 4.81], "Se47": [11.35, 8.59, 1.91], "Se48": [0.95, 1.42, 12.88], "Se49": [6.19, 6.52, 8.51], "Se51": [14.28, 12.2, 8.32], "Se53": [3.59, 11.28, 6.58], "Se56": [0.75, 9.83, 0.56], "Se59": [7.09, 14.48, 5.23], "Se61": [11.26, 10.89, 5.05], "Se63": [3.95, 9.44, 9.45], "Se64": [2.83, 12.41, 12.25], "Se67": [3.46, 12.54, 4.61], "Se68": [4.74, 9.08, 3.87], "Se71": [5.7, 11.91, 7.52], "Se73": [8.83, 2.44, 5.64], "Se74": [4.81, 5.84, 4.87], "Se77": [4.65, 4.02, 1.68], "Se79": [4.12, 11.57, 1.2], "Se80": [6.46, 11.4, 11.18], "Se84": [2.37, 1.18, 1.87], "Se91": [9.04, 8.72, 7.12], "Se92": [14.33, 14.66, 11.21]}}, {"charge": "−2", "unpaired_electrons": 0, "carriers": "paired, and not located", "lowest_of_the_charges_tried_at_fermi_levels": "above 1.16 eV", "correction_included_in_hse06_ev": 0.35, "shortest_new_or_shortened_bonds_of_the_film": ["As17–As24 at 2.49 Å"], "unpaired_electrons_tried_in_either_method": [0], "starts": {"HSE06": 1, "r²SCAN": 27}, "largest_force_ev_per_angstrom": 0.032, "relaxed_positions_of_atoms_that_moved_over_0.15_angstrom": {"As1": [9.82, 13.49, 14.53], "As2": [1.3, 0.54, 10.82], "As3": [10.62, 4.46, 0.52], "As4": [7.02, 9.12, 10.59], "As5": [-0.04, 0.21, 3.81], "As6": [13.04, 8.54, 6.87], "As8": [13.17, 10.61, 9.74], "As9": [0.95, 4.0, 14.27], "As10": [11.81, 2.62, 3.62], "As11": [7.36, 3.54, 4.46], "As12": [7.56, 0.76, 2.53], "As13": [3.5, 10.77, 13.96], "As14": [9.01, 3.55, 12.25], "As15": [10.08, 9.96, 8.18], "As16": [4.26, 5.6, 9.8], "As17": [1.5, 14.08, 14.66], "As18": [6.67, 14.35, 12.95], "As19": [11.11, 2.06, 9.56], "As20": [3.05, 6.55, 13.77], "As21": [4.84, 11.99, 9.91], "As22": [5.92, 9.07, 8.39], "As23": [6.85, 6.41, 0.63], "As24": [15.06, 12.62, 14.05], "As25": [3.2, 10.77, 3.43], "As26": [15.45, 9.06, 6.68], "As27": [14.61, 6.7, 9.7], "As28": [12.77, 9.79, 3.48], "As29": [2.95, 3.5, 3.29], "As30": [13.12, 0.4, 7.69], "As31": [1.63, 2.15, 7.57], "As32": [15.76, 12.63, 10.31], "As33": [12.0, 10.59, 14.15], "As34": [9.29, 9.7, 4.51], "As35": [8.2, 5.8, 11.6], "As36": [11.0, 13.11, 8.49], "As37": [9.17, 13.41, 5.22], "As41": [10.07, 4.86, 5.9], "As42": [5.4, 3.66, 6.02], "Se43": [5.91, 8.66, 0.56], "Se44": [3.74, 1.09, 8.09], "Se45": [3.9, 2.06, 4.97], "Se46": [12.73, -0.32, 5.45], "Se47": [11.45, 8.66, 1.87], "Se48": [0.48, 1.34, 12.92], "Se49": [6.02, 6.59, 8.55], "Se50": [14.15, 2.96, 4.28], "Se51": [14.53, 12.04, 8.32], "Se52": [0.84, 2.67, 9.78], "Se53": [3.57, 11.57, 6.85], "Se54": [2.83, 5.0, 7.89], "Se55": [9.22, 7.24, 13.25], "Se56": [0.75, 10.36, 0.89], "Se57": [7.97, 5.78, 5.17], "Se58": [11.15, 4.88, 3.7], "Se59": [7.17, 14.78, 5.04], "Se60": [9.47, 0.5, 8.64], "Se61": [11.23, 11.0, 4.96], "Se62": [9.66, 11.11, 14.34], "Se63": [3.98, 9.7, 9.67], "Se64": [3.09, 12.48, 12.39], "Se65": [14.21, 5.13, 13.04], "Se66": [-0.83, 14.07, 2.14], "Se67": [3.56, 12.71, 4.8], "Se68": [4.96, 9.22, 4.08], "Se69": [11.67, 12.29, 10.65], "Se70": [12.44, 2.7, 7.62], "Se71": [5.78, 12.01, 7.61], "Se72": [9.38, 8.87, 10.18], "Se73": [9.1, 2.68, 5.91], "Se75": [6.38, 14.89, 10.54], "Se76": [8.97, 3.89, 14.79], "Se77": [4.91, 3.86, 1.95], "Se78": [4.31, 8.06, 2.15], "Se79": [4.06, 11.87, 1.51], "Se80": [6.85, 11.48, 11.09], "Se81": [9.01, 14.34, 12.43], "Se82": [9.54, 3.76, 9.49], "Se83": [10.13, 14.5, 3.26], "Se85": [7.81, 11.58, 4.47], "Se86": [5.71, 3.69, 9.86], "Se87": [7.16, 13.42, 1.57], "Se88": [0.71, 5.89, 1.24], "Se89": [3.02, 4.27, 13.05], "Se90": [1.57, 6.7, 5.02], "Se91": [8.85, 8.62, 6.64], "Se92": [14.38, 14.35, 11.27], "Se93": [11.29, 4.24, 12.27], "Se94": [11.87, 2.5, 1.22], "Se95": [1.21, 14.56, 7.34], "Se96": [8.87, 12.01, 8.17], "Se97": [13.1, 7.8, 11.26], "Se98": [1.86, 7.66, 11.97], "Se99": [6.19, 5.66, 12.94], "Se100": [13.19, 6.35, 7.83], "Se101": [15.86, 8.64, 8.96], "Se102": [12.32, 12.15, 1.21], "Se103": [12.82, 7.67, 4.65], "Se104": [5.78, 2.0, 13.27], "Se105": [14.76, 10.76, 11.49]}}], "converged_relaxations_on_16_vcpus": {"HSE06": {"count": 8, "median_seconds": 697, "longest_seconds": 937}, "r²SCAN": {"count": 52, "median_seconds": 136, "longest_seconds": 214}}}